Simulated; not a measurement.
{"formula": "HfZr2Pt2", "space_group": "P4/mbm", "property": "relaxed structure and formation energy", "method": {"name": "r²SCAN", "program": "dft", "known_error": "On alloys and other crystals with few anions or none in our tests, it missed measured formation enthalpies by 0.05 eV per atom and volumes by 1.5% on average. Its competing phases and elements may have used any of our builds. Put on one zero, their energies agreed within 0.13 meV per atom in nine of ten, but about one magnetic run in fifty ended in another state."}, "notes": ["A learned potential took the relaxation's first steps, and DFT finished it. No distortion of lower symmetry was looked for, except any that an order of spins or orbitals brings, so the crystal may be unstable against one.", "The values with spin–orbit coupling rest on a further run, with no atom moved. All the others leave it out.", "The hull is built from a list of measured and predicted phases of these elements, in the same method. Most of those were relaxed by a learned potential and then loosely by DFT, which in a few left the potential's cell as it was.", "In our tests the cohesive energies of 22 transition metals missed by 0.4 eV per atom on average, and a compound carries its elements' errors in proportion.", "The states at the Fermi level are averaged over about 0.1 eV.", "The formation energy is relative to hcp Hf, ω-Zr (lower in r²SCAN than its usual form) and fcc Pt.", "Our list of phases has no other structure of this formula, so none was compared."], "structure": {"cell": {"a": 7.555, "c": 3.459}, "sites": [["Hf", "2a", 0, 0, 0], ["Zr", "4h", 0.1694, 0.6694, 0.5], ["Pt", "4g", 0.3686, 0.8686, 0]], "relaxed_in": "r²SCAN", "before_relaxation": {"source": "a calculated one from the Open Quantum Materials Database", "space_group": "P4/mbm", "cell": {"a": 7.57, "c": 3.47}, "sites": [["Hf", "2a", 0, 0, 0], ["Zr", "4h", 0.1699, 0.6699, 0.5], ["Pt", "4g", 0.3689, 0.8689, 0]]}}, "values": {"formation_energy_eV_per_atom": -0.919, "energy_above_hull_meV_per_atom": 69, "cohesive_energy_eV_per_atom": 6.74, "band_gap_eV": 0.0, "states_at_fermi_level_per_eV_per_atom": 1.05, "unenhanced_sommerfeld_coefficient_mJ_per_K2_per_mol_of_atoms": 2.46, "density_g_per_cm3": 12.63, "volume_Å3_per_atom": 19.74, "magnetic_order": "none", "formation_energy_with_spin_orbit_eV_per_atom": -0.922, "band_gap_with_spin_orbit_eV": 0.0, "states_at_fermi_level_with_spin_orbit_per_eV_per_atom": 0.99, "dimensions_of_bonding": 3, "is_polar": false, "nearest_neighbours_Å": {"Zr–Pt": 2.74, "Hf–Pt": 2.96}, "neighbours": {"Hf": "4 Pt at 2.96 Å, 8 Zr at 3.30 Å and 2 Hf at 3.46 Å", "Zr": "6 Pt (2 at 2.74 and 4 at 2.87 Å), 4 Hf at 3.30 Å and 3 Zr (2 at 3.46 and 1 at 3.62 Å)", "Pt": "6 Zr (2 at 2.74 and 4 at 2.87 Å), 1 Pt at 2.81 Å and 2 Hf at 2.96 Å"}, "lowest_mixture_of_other_formulas": [{"formula": "HfZrPt", "space_group": "Pnma", "share_of_atoms": 0.6, "formation_energy_eV_per_atom": -0.842, "structure_is_by_analogy": true}, {"formula": "ZrPt", "space_group": "Cmcm", "share_of_atoms": 0.4, "formation_energy_eV_per_atom": -1.207, "structure_is_from": "the Materials Project"}], "energy_above_that_mixture_meV_per_atom": 69}, "notes_on_the_results": {"notes": ["No lower state came from starting with parallel or opposed spins."]}, "run_times": {"relaxation_and_ground_state": ["The learned potential PET-MAD, first guess at the structure, which DFT may not use (10 atoms): 13 s on 4 vCPUs (AMD EPYC).", "r²SCAN single point, 11 runs (10 atoms): from 13 s (192 k-points, light settings) to 38 s (448 k-points) on 4 vCPUs (Intel Xeon), summing to 5.2 min.", "r²SCAN single point, 6 runs (spin-polarised, light settings): from 12 s (10 atoms, 160 k-points) to 51 s (20 atoms, 80 k-points) on 16 vCPUs, summing to 2.2 min.", "r²SCAN relaxation (10 atoms, 192 k-points, 6 steps): 33 s on 4 vCPUs (Intel Xeon).", "r²SCAN single point with band energies (10 atoms, 216 k-points, bands at 138 k-points): 12 s on 16 vCPUs (Intel Xeon).", "r²SCAN single point with density of states (10 atoms, 108 k-points, 864-point k-mesh for the density of states): 27 s on 4 vCPUs (Intel Xeon).", "r²SCAN+SOC single point with density of states (10 atoms, 108 k-points, 864-point k-mesh for the density of states): 19 s on 16 vCPUs (AMD EPYC).", "Together these used 69 vCPU-minutes."]}}